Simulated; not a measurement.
{"formula": "La3Pd2Cu3", "space_group": "Cmcm", "property": "relaxed structure and formation energy", "method": {"name": "r²SCAN", "program": "dft", "known_error": "On alloys and other crystals with few anions or none in our tests, it missed measured formation enthalpies by 0.05 eV per atom and volumes by 1.5% on average. Its competing phases and elements may have used any of our builds. Put on one zero, their energies agreed within 0.13 meV per atom in nine of ten, but about one magnetic run in fifty ended in another state."}, "notes": ["A learned potential took the relaxation's first steps, and DFT finished it. No distortion of lower symmetry was looked for, except any that an order of spins or orbitals brings, so the crystal may be unstable against one.", "The hull is built from a list of measured and predicted phases of these elements, in the same method. Most of those were relaxed by a learned potential and then loosely by DFT, which in a few left the potential's cell as it was.", "In our tests the cohesive energies of 22 transition metals missed by 0.4 eV per atom on average, and a compound carries its elements' errors in proportion.", "The states at the Fermi level are averaged over about 0.1 eV.", "A label such as La1 counts that element's sites, in the structure's order.", "The formation energy is relative to double hcp La, fcc Pd (ferromagnetic in r²SCAN, unlike the real metal; the moments lower that metal by about 10 meV per Pd atom) and fcc Cu.", "Our list of phases has no other structure of this formula, so none was compared."], "structure": {"cell": {"a": 4.214, "b": 10.772, "c": 15.954}, "sites": [["La", "4c", 0, 0.1098, 0.25], ["La", "8f", 0, 0.3777, 0.0898], ["Pd", "8f", 0, 0.3205, 0.6164], ["Cu", "4c", 0, 0.8229, 0.25], ["Cu", "8f", 0, 0.0856, 0.0491]], "relaxed_in": "r²SCAN", "before_relaxation": {"source": "a calculated one from the Alexandria database", "space_group": "Cmcm", "cell": {"a": 4.248, "b": 10.82, "c": 15.964}, "sites": [["La", "4c", 0, 0.1142, 0.25], ["La", "8f", 0, 0.3802, 0.0901], ["Pd", "8f", 0, 0.3171, 0.6164], ["Cu", "4c", 0, 0.8295, 0.25], ["Cu", "8f", 0, 0.0876, 0.0486]]}}, "values": {"formation_energy_eV_per_atom": -0.476, "energy_above_hull_meV_per_atom": 29, "cohesive_energy_eV_per_atom": 4.44, "band_gap_eV": 0.0, "states_at_fermi_level_per_eV_per_atom": 0.63, "unenhanced_sommerfeld_coefficient_mJ_per_K2_per_mol_of_atoms": 1.49, "density_g_per_cm3": 7.52, "volume_Å3_per_atom": 22.63, "magnetic_order": "none", "dimensions_of_bonding": 3, "is_polar": false, "nearest_neighbours_Å": {"Cu–Cu": 2.42, "Pd–Cu": 2.57, "La–Pd": 3.03}, "neighbours": {"La1": "4 Pd at 3.09 Å, 5 Cu (1 at 3.09, 2 at 3.12 and 2 at 3.22 Å) and 2 La at 3.85 Å", "La2": "4 Pd (2 at 3.03, 1 at 3.28 and 1 at 3.35 Å), 7 Cu at 3.08 to 3.36 Å and 2 La at 3.85 and 3.89 Å", "Pd": "3 Cu (2 at 2.57 and 1 at 2.63 Å) and 6 La at 3.03 to 3.35 Å", "Cu1": "2 Pd at 2.63 Å (108° apart) and 7 La (1 at 3.09, 2 at 3.12 and 4 at 3.36 Å)", "Cu2": "1 Cu at 2.42 Å, 2 Pd at 2.57 Å and 6 La at 3.08 to 3.22 Å"}, "lowest_mixture_of_other_formulas": [{"formula": "LaPd", "space_group": "Cmcm", "share_of_atoms": 0.5, "formation_energy_eV_per_atom": -0.844, "structure_is_from": "the Materials Project"}, {"formula": "LaCu2", "space_group": "P6/mmm", "share_of_atoms": 0.25, "formation_energy_eV_per_atom": -0.195, "structure_is_from": "the Materials Project"}, {"formula": "LaCu5", "space_group": "P6/mmm", "share_of_atoms": 0.25, "formation_energy_eV_per_atom": -0.137, "structure_is_from": "the Materials Project"}], "energy_above_that_mixture_meV_per_atom": 29}, "notes_on_the_results": {"notes": ["The relaxed crystal is itself among the listed phases, one from Alexandria.", "No lower state came from starting with parallel or opposed spins."]}, "run_times": {"relaxation_and_ground_state": ["The learned potential PET-MAD, first guess at the structure, which DFT may not use (16 atoms): 11 s on 4 vCPUs (Intel Xeon).", "r²SCAN single point, 2 runs (16 atoms): 23 s (120 k-points, light settings) and 36 s (40 k-points, spin-polarised) on 4 vCPUs.", "r²SCAN single point, 9 runs: from 11 s (16 atoms, 288 k-points) to 47 s (16 atoms, 120 k-points, spin-polarised, light settings) on 16 vCPUs, summing to 4.2 min.", "r²SCAN relaxation (16 atoms, 120 k-points, 6 steps): 45 s on 16 vCPUs (AMD EPYC).", "r²SCAN single point with band energies (16 atoms, 120 k-points, bands at 130 k-points): 26 s on 16 vCPUs (AMD EPYC).", "Together these used 91 vCPU-minutes."]}}